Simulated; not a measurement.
{"material": "amorphous SiO₂/largely crystalline HfO₂ with an oxide layer of 75% Sc and 25% Be", "family": "dipole layers between amorphous silica and largely crystalline hafnia", "design": {"dopant": "Be", "codopant": "Sc", "share": 75}, "added_cations_1e14_per_cm2": {"Be": 1.81, "Sc": 5.44}, "method": "Learned potentials made this structure. NEP89 quenched the two films, and PET-MAD relaxed them, and then, with every mass set to 25 u, melted the middle of the stack at 5000 K, held it at 3200 K for 4.5 ps, cooled it to 1400 K in 9 ps and then to 100 K, and relaxed it. r²SCAN at 500 eV (PAW, Γ point, dipole correction) then relaxed it for up to 12 steps, towards 0.12 eV/Å. Atoms tagged 0 stayed where the potentials put them, and those tagged 2 moved as one body. The undoped stacks' and crystalline oxides' values were calculated beforehand in the DFT code, with the same PAW files. A threshold shift is the vacuum step of a blank, which is the same stack with a layer of HfO₂, less this stack's.", "check_against_measurements": "This method missed its check: for six elements, differences between mean shifts were 0.32 V off, where 0.25 was allowed and predicting no change gives 0.44. That supports a large change's direction, and not its size. The other quantities are unchecked. No measured shift was compared for Be. Measured with Sc alone, in other stacks: −0.05 V for a whole film of its oxide, with fixed charge taken out (Adachi et al., ECS Transactions 11(4), 157, 2007).", "limits": "There is no silicon channel, gate metal or fixed charge, and the layer was put at the interface by hand. The potentials have no explicit long-range electrostatics. PET-MAD's energies favour large dipoles more than r²SCAN's do, so it probably exaggerates differences between layers. The slab's free faces can set its gap. The melt's height is fixed by an assumed volume for each oxide, which the added thickness mostly repeats.", "note": "This is one small glass. Its step scatters from glass to glass by 0.6 to 1.2 V, depending on the layer, so only the mean of many is a prediction. A state's shares are as the DFT code divides it among the atoms, and another division would give other shares.", "zero_of_the_shifts": "The blank only adds HfO₂ to HfO₂, which should shift nothing, yet its vacuum step lies 0.26 ± 0.05 V from that of the stack with no layer, for an unknown cause. So the zero of these shifts is unsure by about that much, and those from the blank were mostly more negative than the measured ones. This layer's mean shift is negative from the blank and positive from the stack with no layer, so the calculation doesn't show which way it moves a threshold.", "threshold_shift_of_all_cells_V": {"mean": -0.103, "standard_error": 0.061, "cells": 128, "mean_from_the_stack_with_no_layer": 0.162}, "r2SCAN": {"vacuum_step_hafnia_less_silica_eV": -1.672, "slab_gap_eV": 4.341, "highest_filled_state_shares": {"O": 0.95, "Si": 0.02, "Hf": 0.01, "Be": 0.0, "Sc": 0.02}, "lowest_empty_state_shares": {"O": 0.36, "Si": 0.0, "Hf": 0.29, "Be": 0.0, "Sc": 0.35}, "threshold_shift_V": 0.333, "largest_force_left_eV_per_angstrom": 0.684, "dopants": {"Be": {"effective_coordination_number": 3.86, "oxygen_bond_angstrom": 1.645, "share_of_its_oxygens_on_Si": 0.71, "share_of_its_oxygens_on_Hf": 0.43}, "Sc": {"effective_coordination_number": 5.12, "oxygen_bond_angstrom": 2.086, "share_of_its_oxygens_on_Si": 0.41, "share_of_its_oxygens_on_Hf": 0.78}}, "Si_O_Si_bridges": 40, "oxygens_on_one_Si": 16, "O_O_bonds": 0}, "structure_from_the_learned_potentials": {"cell_angstrom": [10.5, 10.5, 28.0], "elements": "O Si O O O O Si O O O Si O O O Si O O Si O Si O Si O O O Si O Si Si O Si Si O O O O Si O O O O O Si O O O O O Si Si Si Si O O O O O O O O Si O O Si Si Si O O Si O Si O Hf O O O Hf Hf Hf O O O Hf Hf O O O Hf Hf O O Hf O O O O Hf O O Hf Hf Hf O O O O O O Hf O Hf O O O O O Hf O Hf Hf O Hf O Hf O O O O O O Hf O Hf O O O O O Hf Hf O O O O Be O Sc O O Sc O O O Sc O Be O Sc O O O Sc Sc", "tags": "1010111101100101101110101000101111011100001000010010101001000001011011002222222111221221121211111221122211222111212121212121212122112212121112111111111111111111111", "positions_angstrom": [[10.126, 5.891, 15.486], [9.276, 6.598, 8.783], [1.164, 10.047, 9.519], [2.996, 5.014, 5.066], [8.183, 1.83, 11.305], [6.336, 5.106, 14.534], [2.511, 4.466, 12.183], [4.124, 4.482, 12.284], [1.563, 6.036, 6.797], [8.806, 6.283, 10.345], [0.012, 0.236, 10.39], [9.256, 2.443, 7.351], [2.486, 1.594, 8.791], [6.641, 1.39, 13.636], [8.118, 1.306, 7.24], [9.143, 10.497, 9.596], [3.781, 9.152, 16.254], [5.619, 5.34, 8.337], [2.928, 0.488, 11.266], [2.612, 0.243, 9.69], [10.267, 6.923, 12.456], [3.418, 9.474, 7.32], [1.32, 0.741, 13.501], [8.483, 7.932, 8.265], [3.545, 10.172, 13.82], [4.455, 5.193, 5.769], [5.246, 6.572, 5.407], [1.819, 4.564, 6.134], [7.552, 0.804, 12.45], [4.248, 5.209, 7.427], [2.463, 10.243, 12.648], [0.791, 3.345, 10.224], [2.166, 6.07, 12.152], [10.387, 4.444, 11.003], [0.328, 7.123, 8.73], [5.97, 6.405, 12.237], [1.374, 7.356, 12.686], [2.268, 3.734, 10.742], [0.644, 3.569, 8.638], [4.739, 2.2, 7.483], [10.146, 8.079, 6.356], [4.772, 8.794, 6.744], [6.247, 6.594, 13.849], [6.522, 4.073, 7.818], [7.016, 1.912, 6.206], [3.622, 9.763, 8.923], [6.17, 6.789, 7.865], [6.976, 10.335, 11.226], [5.922, 2.996, 6.727], [5.887, 7.631, 6.492], [7.809, 0.749, 10.09], [8.675, 8.676, 6.839], [10.392, 10.023, 11.794], [8.685, 10.321, 6.888], [0.356, 1.829, 10.595], [0.257, 4.085, 6.031], [2.465, 3.141, 6.655], [8.836, 4.814, 12.979], [2.119, 8.528, 7.173], [7.323, 1.287, 8.654], [10.026, 3.853, 7.484], [3.101, 0.407, 6.587], [5.366, 3.873, 5.467], [5.451, 5.044, 11.485], [0.922, 7.451, 7.236], [9.5, 5.6, 11.68], [6.516, 3.878, 11.684], [9.201, 5.213, 7.884], [2.93, 4.026, 15.912], [5.254, 5.349, 9.897], [3.167, 1.871, 7.335], [7.318, 8.254, 6.002], [9.758, 2.359, 21.404], [8.403, 9.363, 22.865], [3.152, 5.859, 22.874], [8.403, 5.858, 22.866], [9.771, 5.858, 21.397], [7.101, 4.106, 22.504], [9.771, 9.36, 21.396], [6.995, 5.888, 19.08], [8.834, 0.373, 13.445], [9.488, 9.449, 19.146], [1.856, 7.608, 22.504], [7.108, 7.609, 22.496], [1.45, 0.49, 16.966], [8.344, 0.623, 20.914], [5.953, 2.361, 22.932], [0.313, 2.369, 17.398], [7.954, 7.682, 18.818], [3.095, 4.101, 20.923], [1.634, 4.161, 16.977], [1.848, 0.611, 22.512], [1.35, 7.653, 17.064], [2.93, 2.55, 15.209], [9.537, 2.36, 19.24], [8.28, 2.79, 15.052], [5.401, 9.493, 17.473], [0.7, 2.359, 22.934], [5.624, 4.106, 21.12], [8.127, 0.655, 18.843], [2.856, 4.09, 18.88], [4.518, 5.859, 21.402], [0.375, 4.106, 21.121], [5.963, 5.864, 22.924], [9.311, 7.584, 17.34], [4.272, 2.539, 19.3], [3.107, 7.611, 20.92], [5.622, 0.613, 21.12], [4.506, 2.36, 21.411], [4.241, 9.238, 19.124], [0.149, 9.348, 17.41], [4.311, 5.693, 19.295], [5.964, 9.358, 22.926], [9.569, 4.064, 17.29], [5.633, 7.611, 21.108], [1.68, 5.844, 18.956], [7.101, 0.612, 22.503], [6.652, 4.113, 17.347], [4.518, 9.361, 21.404], [0.125, 5.93, 17.506], [3.144, 2.362, 22.892], [2.731, 7.618, 18.771], [8.345, 4.1, 20.915], [8.136, 4.08, 18.795], [0.711, 5.862, 22.928], [1.725, 2.372, 18.846], [3.152, 9.362, 22.876], [6.792, 0.5, 16.782], [0.374, 0.613, 21.121], [3.093, 0.623, 20.925], [5.54, 5.79, 17.655], [3.812, 6.844, 17.199], [1.85, 4.106, 22.51], [8.395, 2.361, 22.883], [1.654, 9.334, 18.935], [0.385, 7.61, 21.111], [0.351, 2.476, 15.292], [8.358, 7.611, 20.91], [8.28, 0.832, 15.386], [3.206, 7.38, 15.322], [9.35, 0.882, 17.193], [0.71, 9.356, 22.927], [4.238, 0.842, 17.3], [9.481, 5.819, 19.227], [1.543, 2.402, 14.194], [1.412, 7.646, 14.294], [3.067, 0.448, 15.587], [4.941, 7.348, 14.463], [6.378, 7.651, 17.332], [5.495, 2.424, 17.706], [6.932, 9.5, 18.968], [1.574, 3.689, 13.282], [9.631, 9.511, 15.532], [9.471, 7.62, 14.683], [6.993, 2.277, 19.016], [10.362, 0.276, 13.057], [4.106, 4.021, 17.111], [9.812, 4.099, 14.729], [3.016, 5.355, 15.071], [7.624, 7.423, 14.16], [2.05, 8.724, 12.128], [7.032, 3.585, 13.509], [2.781, 0.563, 18.826]]}, "structure_after_r2SCAN": {"cell_angstrom": [10.5, 10.5, 28.0], "elements": "O Si O O O O Si O O O Si O O O Si O O Si O Si O Si O O O Si O Si Si O Si Si O O O O Si O O O O O Si O O O O O Si Si Si Si O O O O O O O O Si O O Si Si Si O O Si O Si O Hf O O O Hf Hf Hf O O O Hf Hf O O O Hf Hf O O Hf O O O O Hf O O Hf Hf Hf O O O O O O Hf O Hf O O O O O Hf O Hf Hf O Hf O Hf O O O O O O Hf O Hf O O O O O Hf Hf O O O O Be O Sc O O Sc O O O Sc O Be O Sc O O O Sc Sc", "tags": "1010111101100101101110101000101111011100001000010010101001000001011011002222222111221221121211111221122211222111212121212121212122112212121112111111111111111111111", "positions_angstrom": [[10.427, 6.174, 15.141], [9.276, 6.598, 8.783], [1.126, 10.119, 9.597], [2.996, 5.014, 5.066], [8.241, 2.196, 11.096], [6.481, 5.813, 14.833], [2.568, 4.6, 12.013], [4.16, 4.586, 12.224], [1.563, 6.036, 6.797], [8.716, 6.309, 10.286], [0.057, 0.272, 10.607], [9.256, 2.443, 7.351], [2.486, 1.594, 8.791], [6.904, 1.968, 13.734], [8.118, 1.306, 7.24], [9.099, 10.437, 9.98], [4.038, 9.48, 16.127], [5.619, 5.34, 8.337], [3.024, 0.581, 11.22], [2.616, 0.251, 9.68], [10.396, 7.08, 12.134], [3.418, 9.474, 7.32], [1.681, 1.008, 13.496], [8.483, 7.932, 8.265], [3.405, 9.84, 13.726], [4.455, 5.193, 5.769], [5.246, 6.572, 5.407], [1.819, 4.564, 6.134], [7.649, 1.387, 12.424], [4.248, 5.209, 7.427], [2.414, 10.235, 12.483], [0.795, 3.368, 10.221], [2.241, 6.162, 11.782], [10.42, 4.53, 10.954], [0.328, 7.123, 8.73], [6.191, 6.381, 12.277], [1.505, 7.473, 12.318], [2.304, 3.72, 10.675], [0.644, 3.569, 8.638], [4.739, 2.2, 7.483], [10.146, 8.079, 6.356], [4.772, 8.794, 6.744], [6.496, 7.084, 13.736], [6.522, 4.073, 7.818], [7.016, 1.912, 6.206], [3.622, 9.763, 8.923], [6.17, 6.789, 7.865], [6.891, 10.797, 11.414], [5.922, 2.996, 6.727], [5.887, 7.631, 6.492], [7.804, 0.916, 10.143], [8.675, 8.676, 6.839], [10.858, 10.113, 12.084], [8.685, 10.321, 6.888], [0.357, 1.886, 10.676], [0.257, 4.085, 6.031], [2.465, 3.141, 6.655], [8.875, 5.131, 12.894], [2.119, 8.528, 7.173], [7.323, 1.287, 8.654], [10.026, 3.853, 7.484], [3.101, 0.407, 6.587], [5.366, 3.873, 5.467], [5.543, 5.076, 11.506], [0.922, 7.451, 7.236], [9.559, 5.75, 11.548], [6.535, 3.889, 11.873], [9.201, 5.213, 7.884], [3.262, 4.412, 15.453], [5.358, 5.346, 9.92], [3.167, 1.871, 7.335], [7.318, 8.254, 6.002], [10.21, 2.722, 20.953], [8.855, 9.726, 22.413], [3.604, 6.221, 22.423], [8.855, 6.221, 22.414], [10.223, 6.22, 20.946], [7.553, 4.469, 22.052], [10.222, 9.723, 20.944], [7.444, 6.264, 18.474], [9.05, 0.929, 13.226], [9.929, 9.75, 18.742], [2.308, 7.971, 22.053], [7.56, 7.972, 22.044], [1.9, 0.892, 16.636], [8.796, 0.986, 20.463], [6.405, 2.724, 22.481], [0.716, 2.718, 17.131], [8.41, 8.041, 18.336], [3.546, 4.464, 20.472], [1.974, 4.515, 16.529], [2.3, 0.974, 22.06], [1.791, 8.004, 16.595], [3.141, 2.881, 14.834], [9.981, 2.661, 18.827], [8.557, 3.444, 14.93], [5.852, 9.881, 17.077], [1.152, 2.722, 22.482], [6.075, 4.469, 20.668], [8.528, 0.987, 18.433], [3.35, 4.512, 18.424], [4.97, 6.222, 20.95], [0.827, 4.469, 20.67], [6.415, 6.227, 22.473], [9.729, 8.069, 16.758], [4.712, 2.873, 18.858], [3.559, 7.974, 20.468], [6.074, 0.976, 20.668], [4.958, 2.723, 20.959], [4.712, 9.632, 18.732], [0.634, 9.728, 17.052], [4.777, 6.067, 18.798], [6.416, 9.72, 22.474], [10.012, 4.423, 17.016], [6.085, 7.973, 20.656], [2.146, 6.225, 18.489], [7.553, 0.974, 22.052], [7.046, 4.384, 16.946], [4.97, 9.723, 20.952], [0.572, 6.29, 17.093], [3.596, 2.725, 22.441], [3.258, 7.978, 18.249], [8.797, 4.463, 20.464], [8.5, 4.449, 18.376], [1.163, 6.225, 22.477], [2.202, 2.771, 18.459], [3.604, 9.725, 22.424], [7.278, 0.964, 16.51], [0.826, 0.976, 20.669], [3.545, 0.985, 20.474], [6.01, 6.159, 16.956], [4.239, 7.13, 16.662], [2.302, 4.469, 22.059], [8.847, 2.724, 22.432], [2.104, 9.674, 18.49], [0.837, 7.972, 20.66], [0.404, 2.588, 15.015], [8.81, 7.974, 20.459], [8.765, 1.512, 15.108], [3.438, 7.905, 14.884], [9.844, 1.083, 16.868], [1.162, 9.719, 22.476], [4.674, 1.21, 16.805], [9.914, 6.328, 18.768], [1.7, 2.559, 13.991], [1.526, 7.822, 13.903], [3.356, 0.752, 15.234], [5.231, 7.999, 14.099], [6.809, 8.082, 16.83], [5.943, 2.745, 17.301], [7.355, 9.832, 18.57], [1.563, 3.963, 13.168], [10.29, 9.967, 14.848], [9.801, 7.947, 14.44], [7.44, 2.642, 18.66], [10.59, 0.278, 13.47], [4.491, 4.34, 16.594], [10.234, 4.424, 14.343], [3.315, 5.765, 14.624], [7.934, 7.812, 13.847], [2.318, 8.729, 11.716], [7.152, 4.186, 13.687], [3.259, 0.952, 18.398]]}, "run_times": ["melt and quench of 2 cells with the learned potential PET-MAD, 64 runs (163 atoms): 2,626 to 5,977 s each on 4 vCPUs (AMD EPYC, Intel Xeon).", "r²SCAN relaxation, 128 runs (163 atoms): 97 to 1,027 s each on 16 vCPUs (AMD EPYC, Intel Xeon).", "HSE06 single point, 4 runs (163 atoms): 608 to 987 s each on 16 vCPUs (AMD EPYC, Intel Xeon)."]}